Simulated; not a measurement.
{"subject": "A step of wet etching: the Cd–S bond of Cd(OH)(H₂O)₂–SH, attacked in water by HBr, with 3 further water molecules", "context": "The cluster is a free molecule that stands for one site of CdS, with no lattice to hold it. A metal starts with at most four neighbours here, fewer than it has in many solids, and so may react far more easily than its film. Its levels include its uptake of water, which is taken to be fast, so they aren't like for like with a nonmetal's. It can take up only the case's own few waters, which it shares with any second metal, so it may still have too few. The etchant is met in hydrobromic acid. Clusters and etchants are crossed systematically, so this needn't be a workable etch, and one step's rate isn't a film's etch rate.", "cluster_smiles": "[OH][Cd:1](<-[OH2])(<-[OH2])[SH:2]", "etchant_smiles": "[BrH:3]", "numbered_atoms": "1 is the centre, 2 leaves it, and 3 or an atom like it attacks. Protons on N, O, S and halogens are free to move, so the names are of the starting forms.", "total_charge": 0, "method": {"search": "A learned potential (OrbMol-v2), with a correction for the solvent that we fitted to DFT, searched at random for the complexes, intermediates and saddles, with protons passing directly or by way of the other molecules. It kept only paths on which the named etchant breaks the named bond, though a water may bind the centre too, and which leave the cluster's other bonds whole. So an attack by another of the molecules, on another bond or on a capping group may be faster. Most of that search ran on a quicker network that we taught to copy the potential, which then refined the lowest. A second search tried more of the waters on each metal, and other ways of sharing them and their protons, at the minima and saddles of the likelier paths, and a third did so again at those that then seemed to decide the barrier. DFT converged those that seemed clearly lower, and ωB97M-V chose among them. B3LYP-D4 binds each of a metal's ligands about 10 kJ/mol more weakly than ωB97M-V. That, and its liking for H₃O⁺, were then allowed for in choosing those forms, the paths and the side wells. All structures are closed shells, so no path by way of radicals, or of the solid's own electrons and holes, was searched.", "structures_and_vibrations": "B3LYP-D4 in PySCF, in a C-PCM continuum of water with SMD's radii (but at least 2 Å for metals), then converged the lowest candidates, followed each saddle downhill to both its ends by relaxations in short steps, and gave the vibrations, by differences of its forces. Its basis is def2-SVP on H to F, and def2-TZVP on heavier atoms without the main groups' f functions, with diffuse functions on N, chalcogens and halogens. Every structure, vibration and energy here is from DFT or beyond. ", "energies": "Final energies are single points by PySCF, in the def2-TZVPD basis with density fitting, in SMD's continuum of water at 25 °C, with SMD18's radii for Br and I and at least 2 Å for each metal. Elements past Kr have def2's scalar-relativistic core potentials, and there is no other relativity, no spin–orbit coupling and no counterpoise correction. The second continuum is C-PCM, with 1.2 times the van der Waals radii (1.32 Å for H, and at least 2.4 Å for metals) and no surface tensions. The values in a vacuum are on the same structures. There most ions with two or more negative charges don't bind their last electrons, which only the basis holds in. CCSD(T) is a composite estimate of its basis limit in a vacuum, with ωB97M-V's solvation energy added: Hartree–Fock in quadruple zeta, MP2's correlation extrapolated from triple and quadruple zeta (both by PySCF), and Psi4's DLPNO-CCSD(T) less its local MP2 in triple zeta, with its normal cut-offs, but for a tight one on pairs and looser ones on triples. The bases are jun-cc-pV(n+d)Z for H, B to F and Al to Cl, cc-pwCVnZ for the d block, and aug-cc-pwCVnZ less its highest diffuse shell for the heavier p block, with core potentials from Cu on. The d block's outer cores and the heavier p block's d shells are correlated, and other cores are frozen. On 14 small reactions of ours, the local approximation was 0.014 eV (0.6% of their mean size) from canonical CCSD(T) on average, and at most 0.04 eV (3%), and bound every complex a little too weakly.", "charges_and_bond_orders": "Charges, Wiberg's bond orders (both in intrinsic atomic orbitals) and frontier levels are ωB97M-V's in SMD. Atoms are numbered by their lines in that point's own structure, and angles are in degrees.", "free_energies": "A free energy adds to each method's energy the zero-point and thermal terms of a rigid rotor and harmonic oscillator, with Grimme's free-rotor entropy for soft modes, at 1 mol/L. Each state is the lowest arrangement that was found for it, with no symmetry number or entropy of conformers, so values are for one bond. Changes of conformer and of hydrogen bonds, the moves of protons away from an intermediate's centre or within the reactants' and products' complexes, and a metal's uptake of water are all taken to be fast.", "barriers_and_rates": "The barrier is the largest rise in free energy along the path, from the separate reactants, their complex, or any intermediate that is reached before that rise's top. B3LYP-D4, with estimated thermal terms, judges which minima off the path are so reached. But where such a minimum seemed deep enough to raise the barrier, and its way in lay within about 30 kJ/mol of that top, ωB97M-V at 25 °C settles it for all methods. Every method's barrier is along the path that is lowest by ωB97M-V, which needn't be its own lowest. Rates are Eyring's, with no tunnelling or recrossing. The continuum is that of pure water at 25 °C at every temperature, which is a rough stand-in for a hot or concentrated bath, and its own entropy is counted in the energy. Bringing molecules together costs a gas's entropy here, so a barrier from the separate reactants probably grows too fast with temperature, by roughly 15 kJ/mol in 100 K, and these rates give no reliable activation energy."}, "known_errors": "These calculations missed their check against measurements, in every method. On 31 measured rates of molecules in water, ωB97M-V's barriers are 13 kJ/mol (17%) off on average, which is over a hundredfold in rate. It orders 49 of 53 clearly different pairs of molecules' rates rightly, but its differences are about as far off as the measured ones are large. Against 19 etch rates of Si, Ge and their compounds, each taken as one site's barrier, it's 27 kJ/mol (30%) off, and orders only 16 of 21 clear pairs rightly, so it doesn't predict selectivities. Its 22 activation energies are 30 kJ/mol (51%) too low on average. No molecule tested an oxidation, fluoride's attack on Si, or any bond of Si or Ge but Si–O, and nothing tested HfO₂, ZrO₂, a low-k film or any III–V compound but AlN. For metals, ωB97M-V's barriers are 15 kJ/mol (29%) too low on average for eight exchanges on dissolved Al and Ga. Against nine etch rates of metals' oxides they are 44 (54%) too low, and order only 8 of 14 clear pairs rightly. In our own tests, three new searches in place of the one, with an earlier and less thorough way of following them up, moved 102 barriers by 4 kJ/mol (6%) on average, 13 of them by over 10, and by at most 26. Converging and vibrating the structures again in a triple-zeta basis on every atom moved 21 smaller cases' barriers by 1.2 kJ/mol (1.4%) on average, and by at most 4. The forces leave out the grid's response. Adding it, on a finer grid, moved 34 structures' free energies by 0.3 kJ/mol on average (0.4% of a typical barrier), and by at most 3.", "separate_reactants": {"about": "The zero of every level is the cluster alone at 1 mol/L, and the etchant together with its waters at 1 mol/L, each in the continuum. That leaves out the coming together of Br⁻ and H₃O⁺ from a dilute bath, whose free energy is +25 kJ/mol by ωB97M-V at 1 mol/L, from three waters round each. Its metal has taken up no more water there, so the other levels include any that it then binds.", "cluster": {"centre": "Cd2", "centre's_charge": 1.44, "centre's_neighbours": [{"atoms": "Cd2–S5", "group": "SH, which leaves", "length_ang": 2.434, "bond_order": 0.43, "charge": -0.8, "hydrogen_bonds_accepted": 0}, {"atoms": "Cd2–O1", "group": "OH", "length_ang": 2.106, "bond_order": 0.26, "charge": -1.19, "hydrogen_bonds_accepted": 0, "angle_from_the_leaving_atom": 153}, {"atoms": "Cd2–O3", "group": "OH₂", "length_ang": 2.428, "bond_order": 0.06, "charge": -0.82, "hydrogen_bonds_accepted": 0, "angle_from_the_leaving_atom": 102}, {"atoms": "Cd2–O4", "group": "OH₂", "length_ang": 2.427, "bond_order": 0.06, "charge": -0.82, "hydrogen_bonds_accepted": 0, "angle_from_the_leaving_atom": 107}], "highest_filled_eV": -8.854, "lowest_empty_eV": 0.492, "imaginary_modes_counted_as_real_per_cm": ["48i", "17i"]}, "etchant_with_its_waters": {"molecules": "Br⁻ + H₃O⁺ + 2 H₂O", "highest_filled_eV": -9.061}}, "mechanism": "binding first: the metal takes a new group, beside its waters or in place of one, and the bond breaks afterwards", "lowest_path_found": [{"point": "the reactants' complex", "molecules": "CdH₉SO₄⁺ + Br⁻ + 2 H₂O", "free_energy_at_25_C_kJ_per_mol": {"ωB97M-V": -72.6, "PBE0-D3(BJ)": -66.7, "r²SCAN-D4": -66.5, "LC-ωPBE-D3(BJ)": -66.4, "ωB97M-V in C-PCM": -88.8}, "energy_without_thermal_terms_by_ωB97M-V_kJ_per_mol": -148.3, "centre": "Cd2", "centre's_charge": 1.48, "centre's_neighbours": [{"atoms": "Cd2–S5", "group": "SH, which leaves", "length_ang": 2.457, "bond_order": 0.42, "charge": -0.81, "hydrogen_bonds_accepted": 0}, {"atoms": "Cd2–O1", "group": "OH₂", "length_ang": 2.321, "bond_order": 0.11, "charge": -0.83, "hydrogen_bonds_accepted": 0, "angle_from_the_leaving_atom": 131}, {"atoms": "Cd2–O3", "group": "OH₂", "length_ang": 2.329, "bond_order": 0.1, "charge": -0.83, "hydrogen_bonds_accepted": 0, "angle_from_the_leaving_atom": 128}, {"atoms": "Cd2–O4", "group": "OH₂", "length_ang": 2.42, "bond_order": 0.08, "charge": -0.83, "hydrogen_bonds_accepted": 0, "angle_from_the_leaving_atom": 103}, {"atoms": "Cd2–O8", "group": "OH₂", "length_ang": 2.438, "bond_order": 0.07, "charge": -0.82, "hydrogen_bonds_accepted": 0, "angle_from_the_leaving_atom": 100}]}, {"point": "saddle 1", "what": "Between the two ends of its descents, Cd2–Br6 forms.", "unstable_mode_per_cm": "50i", "that_mode_mostly_changes": ["Cd2–Br6"], "free_energy_at_25_C_kJ_per_mol": {"ωB97M-V": -67.2, "PBE0-D3(BJ)": -58.4, "r²SCAN-D4": -59.7, "LC-ωPBE-D3(BJ)": -61.1, "ωB97M-V in C-PCM": -86.3}, "energy_without_thermal_terms_by_ωB97M-V_kJ_per_mol": -139.9, "centre": "Cd2", "centre's_charge": 1.47, "centre's_neighbours": [{"atoms": "Cd2–S5", "group": "SH, which leaves", "length_ang": 2.491, "bond_order": 0.37, "charge": -0.77, "hydrogen_bonds_accepted": 1}, {"atoms": "Cd2–O1", "group": "OH₂", "length_ang": 2.383, "bond_order": 0.09, "charge": -0.83, "hydrogen_bonds_accepted": 0, "angle_from_the_leaving_atom": 108}, {"atoms": "Cd2–Br6", "group": "Br", "length_ang": 3.225, "bond_order": 0.06, "charge": -0.81, "hydrogen_bonds_accepted": 4, "angle_from_the_leaving_atom": 178}, {"atoms": "Cd2–O7", "group": "OH₂", "length_ang": 2.394, "bond_order": 0.08, "charge": -0.81, "hydrogen_bonds_accepted": 0, "angle_from_the_leaving_atom": 107}, {"atoms": "Cd2–O8", "group": "OH₂", "length_ang": 2.389, "bond_order": 0.09, "charge": -0.83, "hydrogen_bonds_accepted": 0, "angle_from_the_leaving_atom": 109}, {"atoms": "Cd2–O9", "group": "OH₂", "length_ang": 2.4, "bond_order": 0.08, "charge": -0.81, "hydrogen_bonds_accepted": 0, "angle_from_the_leaving_atom": 108}]}, {"point": "intermediate 1", "what": "an intermediate with the bond whole, and a new group other than water on the metal", "molecules": "CdH₅SO₂Br + 4 H₂O", "free_energy_at_25_C_kJ_per_mol": {"ωB97M-V": -91.5, "PBE0-D3(BJ)": -93.0, "r²SCAN-D4": -86.8, "LC-ωPBE-D3(BJ)": -88.0, "ωB97M-V in C-PCM": -103.5}, "energy_without_thermal_terms_by_ωB97M-V_kJ_per_mol": -169.9, "centre": "Cd2", "centre's_charge": 1.41, "centre's_neighbours": [{"atoms": "Cd2–S5", "group": "SH, which leaves", "length_ang": 2.475, "bond_order": 0.38, "charge": -0.77, "hydrogen_bonds_accepted": 1}, {"atoms": "Cd2–O1", "group": "OH₂", "length_ang": 2.337, "bond_order": 0.09, "charge": -0.86, "hydrogen_bonds_accepted": 0, "angle_from_the_leaving_atom": 104}, {"atoms": "Cd2–O4", "group": "OH₂", "length_ang": 2.352, "bond_order": 0.09, "charge": -0.85, "hydrogen_bonds_accepted": 0, "angle_from_the_leaving_atom": 106}, {"atoms": "Cd2–Br6", "group": "Br", "length_ang": 2.606, "bond_order": 0.28, "charge": -0.76, "hydrogen_bonds_accepted": 1, "angle_from_the_leaving_atom": 139}]}, {"point": "saddle 2", "what": "Between the two ends of its descents, Cd2–S5 breaks.", "unstable_mode_per_cm": "86i", "that_mode_mostly_changes": ["Cd2–S5"], "free_energy_at_25_C_kJ_per_mol": {"ωB97M-V": -37.2, "PBE0-D3(BJ)": -30.3, "r²SCAN-D4": -33.0, "LC-ωPBE-D3(BJ)": -31.7, "ωB97M-V in C-PCM": -54.4}, "energy_without_thermal_terms_by_ωB97M-V_kJ_per_mol": -108.7, "centre": "Cd2", "centre's_charge": 1.5, "centre's_neighbours": [{"atoms": "Cd2–S5", "group": "SH, which leaves", "length_ang": 3.308, "bond_order": 0.06, "charge": -0.8, "hydrogen_bonds_accepted": 3}, {"atoms": "Cd2–O1", "group": "OH₂", "length_ang": 2.384, "bond_order": 0.09, "charge": -0.82, "hydrogen_bonds_accepted": 0, "angle_from_the_leaving_atom": 64}, {"atoms": "Cd2–O3", "group": "OH₂", "length_ang": 2.312, "bond_order": 0.11, "charge": -0.83, "hydrogen_bonds_accepted": 0, "angle_from_the_leaving_atom": 80}, {"atoms": "Cd2–O4", "group": "OH₂", "length_ang": 2.372, "bond_order": 0.09, "charge": -0.81, "hydrogen_bonds_accepted": 0, "angle_from_the_leaving_atom": 69}, {"atoms": "Cd2–Br6", "group": "Br", "length_ang": 2.611, "bond_order": 0.28, "charge": -0.81, "hydrogen_bonds_accepted": 0, "angle_from_the_leaving_atom": 164}, {"atoms": "Cd2–O9", "group": "OH₂", "length_ang": 2.345, "bond_order": 0.1, "charge": -0.83, "hydrogen_bonds_accepted": 0, "angle_from_the_leaving_atom": 93}]}, {"point": "the products' complex", "molecules": "CdH₁₀O₅Br⁺ + HS⁻ + H₂O", "free_energy_at_25_C_kJ_per_mol": {"ωB97M-V": -50.3, "PBE0-D3(BJ)": -38.6, "r²SCAN-D4": -44.7, "LC-ωPBE-D3(BJ)": -44.5, "ωB97M-V in C-PCM": -67.8}, "energy_without_thermal_terms_by_ωB97M-V_kJ_per_mol": -109.0, "centre": "Cd2", "centre's_charge": 1.52, "centre's_neighbours": [{"atoms": "Cd2–S5", "group": "SH, which leaves", "length_ang": 4.393, "bond_order": 0, "charge": -0.79, "hydrogen_bonds_accepted": 3}, {"atoms": "Cd2–O1", "group": "OH₂", "length_ang": 2.364, "bond_order": 0.1, "charge": -0.82, "hydrogen_bonds_accepted": 0}, {"atoms": "Cd2–O4", "group": "OH₂", "length_ang": 2.375, "bond_order": 0.1, "charge": -0.83, "hydrogen_bonds_accepted": 0}, {"atoms": "Cd2–Br6", "group": "Br", "length_ang": 2.631, "bond_order": 0.28, "charge": -0.81, "hydrogen_bonds_accepted": 0}, {"atoms": "Cd2–O7", "group": "OH₂", "length_ang": 2.407, "bond_order": 0.08, "charge": -0.8, "hydrogen_bonds_accepted": 0}, {"atoms": "Cd2–O8", "group": "OH₂", "length_ang": 2.412, "bond_order": 0.08, "charge": -0.8, "hydrogen_bonds_accepted": 0}, {"atoms": "Cd2–O9", "group": "OH₂", "length_ang": 2.361, "bond_order": 0.1, "charge": -0.83, "hydrogen_bonds_accepted": 0}]}], "barrier": {"at_25_C_kJ_per_mol": {"ωB97M-V": 54.3, "PBE0-D3(BJ)": 62.7, "r²SCAN-D4": 53.8, "LC-ωPBE-D3(BJ)": 56.2, "ωB97M-V in C-PCM": 49.2}, "range_over_the_methods_kJ_per_mol": 13.5, "that_range_as_percent_of_ωB97M-V's_barrier": 25, "by_ωB97M-V_it_runs": "from intermediate 1 to saddle 2", "its_parts_by_ωB97M-V_kJ_per_mol": {"energy_in_a_vacuum": 89.0, "the_continuum": -27.8, "zero_point_energy": -6.9, "thermal_enthalpy": 0.1, "minus_T_times_entropy": 0.0}, "the_same_rise_by_the_structures'_B3LYP-D4_kJ_per_mol": 63.3}, "rates": [{"celsius": 25, "barrier_by_ωB97M-V_kJ_per_mol": 54.3, "log10_of_the_rate_per_second_with_1_mol_per_L_of_etchant_with_its_parts_together": {"ωB97M-V": 3.3, "PBE0-D3(BJ)": 1.8, "r²SCAN-D4": 3.4, "LC-ωPBE-D3(BJ)": 2.9, "ωB97M-V in C-PCM": 4.2}}, {"celsius": 80, "barrier_by_ωB97M-V_kJ_per_mol": 54.5, "log10_of_the_rate_per_second_with_1_mol_per_L_of_etchant_with_its_parts_together": {"ωB97M-V": 4.8, "PBE0-D3(BJ)": 3.6, "r²SCAN-D4": 4.9, "LC-ωPBE-D3(BJ)": 4.5, "ωB97M-V in C-PCM": 5.6}}], "net_reaction": {"about": "That bond's reaction with the neutral reagent, between separate molecules in the continuum with no explicit water, each at 1 mol/L but for water, which is pure. Against eight measured equilibria, ωB97M-V's net reactions are 28 kJ/mol (109%) too favourable for the four in which HF replaces a borate's OH, and 6 (47%) off on average for the rest.", "smiles": "Br + [OH][Cd](<-[OH2])(<-[OH2])[SH] >> S + [OH][Cd](<-[OH2])(<-[OH2])[Br]", "free_energy_at_25_C_kJ_per_mol": {"ωB97M-V": -65.8, "PBE0-D3(BJ)": -62.7, "r²SCAN-D4": -62.3, "LC-ωPBE-D3(BJ)": -65.6, "CCSD(T)": -65.5, "ωB97M-V in C-PCM": -63.9}, "energy_without_thermal_terms_by_ωB97M-V_kJ_per_mol": -70.3}, "other_saddles_or_held_points": {"about": "These are the structures' own B3LYP-D4 energies, with no thermal terms, above the reactants' complex. None is on the paths above.", "list": [{"between": ["the products' complex", "an intermediate with the bond whole, and a new group other than water on the metal"], "is_a_saddle": true, "energy_kJ_per_mol": 65.0, "changing_bonds_ang": ["Cd–S 3.82"]}, {"between": ["intermediate 1", "an intermediate with the bond whole, and a new group other than water on the metal"], "is_a_saddle": true, "energy_kJ_per_mol": 72.6, "changing_bonds_ang": ["O–H 1.39", "S–H 1.54", "O–H 1.37", "O–H 1.09"]}]}, "starts_in_the_search": 11775, "series": ["Cd(OH)(H₂O)₂ bound to a chalcogen, in which what changes is the group that leaves", "Cd(OH)(H₂O)₂–SH with each etchant"], "structures_ang": {"the separate cluster": ["O -1.230 -1.822 -0.139", "Cd -0.392 0.016 0.456", "O -0.265 1.089 -1.719", "O 1.861 -0.698 -0.098", "S -0.197 1.925 1.953", "H -2.019 -1.991 0.397", "H -0.270 0.427 -2.430", "H -1.048 1.638 -1.887", "H 1.962 -1.656 0.026", "H 2.520 -0.301 0.495", "H -0.922 1.372 2.946"], "the reactants' complex": ["O -0.297 0.955 -1.443", "Cd 1.521 0.667 -0.029", "O 0.758 -1.021 1.384", "O 0.188 2.063 1.430", "S 3.721 1.761 -0.005", "Br -0.952 -2.099 -2.618", "O -2.207 1.118 0.522", "O 2.033 -1.251 -1.444", "O -1.761 -1.578 0.534", "H -0.505 0.109 -1.901", "H 1.293 -1.822 1.268", "H -0.164 -1.282 1.125", "H -0.749 1.799 1.272", "H 0.367 1.844 2.357", "H 3.327 2.762 0.809", "H 2.587 -1.002 -2.201", "H -1.082 1.124 -0.870", "H -3.121 1.440 0.514", "H -1.626 -1.839 -0.409", "H 1.198 -1.592 -1.842", "H -2.248 0.136 0.609", "H -2.279 -2.293 0.936"], "saddle 1": ["O 0.364 -1.491 1.213", "Cd 0.408 -0.310 -0.856", "O -0.750 0.628 2.527", "O 1.393 2.261 2.308", "S 2.216 1.397 -0.719", "Br -1.867 -2.578 -1.141", "O 1.405 -2.329 -1.670", "O -1.625 0.665 -0.065", "O -0.590 -0.173 -3.035", "H -0.323 -2.159 1.039", "H -1.200 0.684 3.383", "H -0.002 1.281 2.551", "H 1.663 2.055 1.380", "H 1.192 3.210 2.303", "H 1.499 2.354 -1.343", "H -2.247 -0.073 -0.192", "H 0.608 -2.888 -1.763", "H -1.064 0.665 -3.161", "H 1.746 -2.222 -2.573", "H -1.484 0.718 0.912", "H -1.288 -0.850 -2.936", "H -0.054 -0.845 1.835"], "intermediate 1": ["O 0.494 0.272 1.784", "Cd 1.566 1.095 -0.123", "O -1.645 2.036 1.563", "O 0.046 0.202 -1.681", "S 3.619 -0.278 -0.288", "Br 0.865 3.605 -0.163", "O -0.633 -2.013 0.814", "O 1.221 -2.297 -1.291", "O -2.273 0.043 -0.244", "H -0.298 0.841 1.911", "H -1.148 2.758 1.131", "H -2.214 2.463 2.223", "H -0.843 0.171 -1.247", "H 0.328 -0.737 -1.748", "H 3.968 0.183 -1.507", "H 0.127 -0.613 1.521", "H -0.015 -2.228 0.083", "H -1.330 -1.466 0.396", "H 2.076 -1.878 -1.037", "H 1.448 -3.053 -1.854", "H -3.152 0.108 -0.645", "H -2.206 0.786 0.400"], "saddle 2": ["O 0.604 -2.826 -0.874", "Cd 1.061 -0.496 -1.082", "O -1.106 -0.332 -1.869", "O 2.496 -0.678 0.798", "S -0.618 -1.393 1.624", "Br 2.693 -0.447 -3.120", "O -2.493 1.621 -0.657", "O -0.808 1.733 1.514", "O 0.978 1.777 -0.507", "H 1.790 -0.813 1.463", "H -1.657 0.364 -1.410", "H -1.590 -1.166 -1.763", "H 0.590 2.296 -1.228", "H 2.894 0.182 1.017", "H 0.168 -1.763 2.657", "H 0.185 -2.722 0.019", "H -3.398 1.373 -0.414", "H -2.018 1.746 0.197", "H -0.731 0.767 1.748", "H -0.820 2.225 2.349", "H 0.360 1.886 0.260", "H 1.419 -3.333 -0.722"], "the products' complex": ["O -0.268 -1.301 -0.322", "Cd 0.804 0.779 -0.648", "O -2.673 -0.080 1.679", "O 1.957 0.047 1.294", "S -0.179 -1.671 2.863", "Br 2.139 3.015 -1.025", "O 2.291 -0.616 -1.927", "O -0.583 0.784 -2.621", "O -1.089 1.719 0.404", "H 1.372 -0.550 1.840", "H -2.016 -0.727 2.043", "H -3.200 -0.593 1.046", "H -0.844 2.371 1.078", "H 2.192 0.783 1.881", "H -0.048 -2.985 2.593", "H -1.192 -1.253 -0.614", "H 1.850 -1.444 -2.179", "H 2.564 -0.212 -2.767", "H -1.048 1.630 -2.722", "H -0.039 0.704 -3.422", "H -1.674 1.061 0.868", "H -0.317 -1.462 0.660"]}, "run_times": ["search by a learned potential (OrbMol-v2) plus a model of solvation, 7 runs (11 to 22 atoms): 93 to 1,222 s each on 16 vCPUs (AMD EPYC, Intel Xeon).", "convergence of saddles, with the descents to their ends, by B3LYP-D4 in C-PCM water, in PySCF, 6 runs (22 atoms): 283 to 733 s each on 8 vCPUs (AMD EPYC, Intel Xeon).", "relaxation of the lowest candidates by B3LYP-D4 in C-PCM water, in PySCF, 4 runs (22 atoms): 85 to 373 s each on 8 vCPUs (AMD EPYC).", "vibrations by B3LYP-D4 in C-PCM water, in PySCF, 7 runs (22 atoms): 665 to 999 s each on 16 vCPUs (AMD EPYC, Intel Xeon).", "def2-TZVPD single points in PySCF, in four functionals in SMD water, and in ωB97M-V also in C-PCM and a vacuum, 15 runs (2 to 22 atoms): 16 to 925 s each on 4 vCPUs (AMD EPYC, Intel Xeon).", "relaxation of the lowest candidates by B3LYP-D4 in C-PCM water, in PySCF, 5 runs (2 to 11 atoms): 16 to 269 s each on 4 vCPUs (AMD EPYC, Intel Xeon).", "vibrations by B3LYP-D4 in C-PCM water, in PySCF, 5 runs (2 to 11 atoms): 7 to 268 s each on 4 vCPUs (AMD EPYC, Intel Xeon).", "search by a learned potential (OrbMol-v2) plus a model of solvation, 3 runs (2 to 10 atoms): 12 to 234 s each on 4 vCPUs (AMD EPYC)."]}